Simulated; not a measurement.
{"formula": "K3B6O10Cl", "space_group": "R3m", "property": "relaxed structure and ground state", "method": {"name": "B3LYP", "program": "dft", "in_general": "The crystal is relaxed with density functional theory in a plane-wave PAW code, using B3LYP, a hybrid functional that was fitted to molecules, with a fifth of exact exchange, with spin. DFT starts from a learned potential's guess (PET-MAD or PET-OMat) where that lies near the starting structure, and from the starting structure too where the guess goes far. A few collinear magnetic orders are tried wherever a moment survives, and the relaxation keeps the starting symmetry unless such an order lowers it. All this is at 0 K, for perfectly ordered crystals, without zero-point energy, spin–orbit coupling, a Hubbard U or long-range dispersion forces. Here r²SCAN relaxes each crystal first and searches its magnetic orders. B3LYP then relaxes it again on a coarser k-mesh, and its energy is corrected to the usual mesh by the change that r²SCAN shows between the two. In HSE06, where we tested it, that leaves an error of about 2 meV per atom in an insulator, and up to 20 in a metal. Where both functionals give a crystal no moments and a gap of over 0.15 eV, and r²SCAN shows that the coarser mesh displaces its structure, that is corrected in the same way."}, "values": {"volume_Å3_per_atom": 13.42, "density_g_per_cm3": 2.34, "formation_energy_eV_per_atom": -2.593, "band_gap_eV": 7.11, "least_direct_gap_eV": 7.11, "magnetic_order": "none"}, "structure": {"cell": {"a": 10.127, "c": 9.067}, "sites": [["K", "9b", 0.1538, 0.8462, 0], ["B", "9b", 0.1494, 0.8506, 0.5507], ["B", "9b", 0.2457, 0.7543, 0.3341], ["O", "3a", 0, 0, 0.6637], ["O", "9b", 0.2202, 0.7798, 0.4865], ["O", "18c", 0.1009, 0.4337, 0.2553], ["Cl", "3a", 0, 0, 0.2012]], "relaxed_in": "B3LYP", "starting_structure": "a measured one from the Crystallography Open Database", "before_relaxation": {"space_group": "R3m", "cell": {"a": 10.062, "c": 8.836}, "sites": [["K", "9b", 0.1538, 0.8462, 0], ["B", "9b", 0.1508, 0.8492, 0.5546], ["B", "9b", 0.2459, 0.7541, 0.336], ["O", "3a", 0, 0, 0.6602], ["O", "9b", 0.2232, 0.7768, 0.4936], ["O", "18c", 0.0991, 0.4316, 0.2577], ["Cl", "3a", 0, 0, 0.2112]]}}, "measured": ["Measured at an unlisted temperature: a = 10.062 Å and c = 8.836 Å (Wu et al., Journal of the American Chemical Society, 2011; COD 4106144). The relaxed volume is 3.9% larger. In the measured cell, the relaxed fractional coordinates put every atom within 0.07 Å of its measured place."], "notes_on_the_results": {"notes": ["Relaxed K₃B₆O₁₀Cl: space group R3m, 20 atoms in the primitive cell, 13.42 Å³ per atom, 2.34 g/cm³", "Neighbours: K has 6 O (2 at 2.81, 2 at 2.82 and 2 at 2.92 Å) and 2 Cl at 3.26 and 3.37 Å. B1 has 3 O (2 at 1.36 and 1 at 1.37 Å). B2 has 4 O (1 at 1.45, 2 at 1.46 and 1 at 1.54 Å). O1 has 3 B at 1.54 Å. O2 and O3 have 2 B at 1.36 to 1.46 Å (126 to 133° apart) and 2 K at 2.81 to 2.92 Å. Cl has 6 K (3 at 3.26 and 3 at 3.37 Å). The shortest K–B distance is 3.18 Å.", "Formation energy: −2.593 eV per atom, from bcc K (space group Im-3m), α-rhombohedral B (space group R-3m), O₂ molecules and Cl₂ molecules.", "Magnetism: no moments.", "r²SCAN had relaxed the crystal to 12.98 Å³ per atom.", "Band gap (B3LYP): 7.11 eV, direct, at Γ. On this structure r²SCAN's gap is 6.01 eV, and direct."]}, "run_times": {"this_calculation": ["r²SCAN single point, 4 runs (20 atoms): from 5 s (3×3×3 k-mesh) to 14 s (160 k-points) on 4 vCPUs (AMD EPYC), summing to 45 s.", "r²SCAN relaxation (20 atoms, 54 k-points, 5 steps): 5 s on 16 vCPUs (AMD EPYC).", "B3LYP relaxation (20 atoms, 3×3×3 k-mesh, 6 steps): 67 s on 16 vCPUs (Intel Xeon).", "r²SCAN single point with band energies (20 atoms, 54 k-points, bands at 39 k-points): 21 s on 16 vCPUs (Intel Xeon).", "r²SCAN single point with band energies (20 atoms, 54 k-points, bands at 3 k-points): 7 s on 4 vCPUs (AMD EPYC).", "B3LYP single point with band energies (20 atoms, 3×3×3 k-mesh, bands at 1 k-point): 16 s on 16 vCPUs (AMD EPYC).", "Together these used 33 vCPU-minutes."]}}